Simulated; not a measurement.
{"formula": "GaAl3Sb4", "space_group": "P-43m", "property": "Pockels effect", "method": {"name": "r²SCAN perturbation theory for χ⁽²⁾, the Raman tensors and the Born charges, and r²SCAN+rVV10 finite displacements for the vibrations at Γ, in a clamped cell at 0 K and at low optical frequency", "program": "The DFT code, with our own scripts for combining those by Veithen, Gonze and Ghosez's formula", "known_error": "In our tests on three crystals whose gaps in r²SCAN are under 1.5 eV, CdSe's r was 0.9 times the measured one, GaAs's 1.4 times, and CuCl's had the wrong sign."}, "notes": ["r is in Voigt's notation, with x, y and z along a, b and c. Symmetry gives the entries that aren't listed, and all change sign in the inverted crystal.", "Each largest value is over all polarisations of the light and directions of the field. The field's sense, which isn't given, is the one that makes r positive, and its parts' signs follow that.", "A field E changes the refractive index n by −n³rE/2.", "A direction in square brackets is a lattice vector's.", "The values leave out spin–orbit coupling.", "The remaining notes are on the crystal's structure and ground state.", "Without spin–orbit coupling, a narrow gap in r²SCAN+rVV10 of a compound of Sb, Te, Hg or Tl can be too wide as well as too narrow.", "With spin–orbit coupling a gap in r²SCAN+rVV10 is usually too narrow, so it needn't be nearer the real one than the gap without."], "values": {"largest_r_pm_per_V": 3.15, "largest_n3r_pm_per_V": 118, "largest_n3r_over_the_permittivity_along_the_field_pm_per_V": 9.49, "of_the_largest_r": {"light_polarised": "along [111]", "field": "along [111]", "electrons_part_pm_per_V": 3.95, "ions_part_pm_per_V": -0.81, "clamped_permittivity_along_the_field": 12.5, "vibrations_that_give_most": [{"frequency_cm-1": 313, "part_pm_per_V": -0.43, "kinetic_energy": "82% on Al and 17% on Sb"}, {"frequency_cm-1": 207, "part_pm_per_V": -0.31, "kinetic_energy": "67% on Ga and 33% on Sb"}, {"frequency_cm-1": 336, "part_pm_per_V": -0.14, "kinetic_energy": "96% on Al"}]}, "r_pm_per_V": {"r41": -2.73}, "electrons_parts_pm_per_V": {"r41": -3.42}, "ions_parts_pm_per_V": {"r41": 0.7}, "refractive_index": 3.35}, "structure": {"cell": {"a": 6.146}, "sites": [["Ga", "1a", 0, 0, 0], ["Al", "3c", 0, 0.5, 0.5], ["Sb", "4e", 0.2494, 0.2494, 0.2494]], "relaxed_in": "r²SCAN+rVV10", "starting_structure": "an ordered model of a disordered alloy, made by putting other elements into a structure from the Materials Project or the Crystallography Open Database and relaxing it with the learned potential PET-OMat"}, "ground_state": {"method": "r²SCAN+rVV10", "program": "dft", "energy_above_hull_meV_per_atom": 2, "magnetic_order": "none"}, "notes_on_the_results": {"notes": ["The electrons' response keeps r²SCAN's own gap, which is about 0.8 eV on its k-mesh, though a mesh can miss the band edges. The cell is clamped, as above its acoustic resonances, so the part that a piezoelectric strain adds is left out.", "The product n³r is largest for about the same light and field as r.", "The ratio of n³r to the clamped permittivity along the field is largest for about the same light and field as r."]}, "run_times": {"this_property": ["r²SCAN DFPT Raman tensors and χ⁽²⁾ with their ground state (8 atoms, 4×4×4 k-mesh, 10×10×10 k-mesh for the density and further k-points of its own for the field's response): 2.2 min on 16 vCPUs (AMD EPYC).", "r²SCAN+rVV10 finite-difference Γ-point phonons with their ground state (8 atoms, 5×5×5 k-mesh): 16 s on 16 vCPUs (AMD EPYC).", "r²SCAN DFPT permittivity and Born charges with their ground state (8 atoms, 5×5×5 k-mesh, 7×7×7 k-mesh for the density and further k-points of its own for the field's response): 25 s on 16 vCPUs (AMD EPYC).", "Together these used 47 vCPU-minutes."]}}